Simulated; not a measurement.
{"formula": "Sr2CaPt9", "space_group": "R-3m", "property": "plasma frequency and Fermi velocity", "method": {"name": "r²SCAN", "program": "The DFT code and BoltzTraP2 26.3.1", "known_error": "In our tests on 28 metals, its plasma frequencies missed the measured ones by 13% in the median and were mostly too high, most of all in the magnets Fe and FeSn, at 1.7 and 2.6 times the measured."}, "notes": ["BoltzTraP2 interpolated the bands from 290 irreducible k-points. The sums over the Fermi surface are at 300 K, without spin–orbit coupling. The plasma frequency is Drude's, unscreened. All electrons are taken to have one mean free path λ, which isn't calculated. Correlations that make electrons heavier are left out."], "structure": {"cell": {"a": 5.437, "c": 26.723}, "sites": [["Sr", "6c", 0, 0, 0.1407], ["Ca", "3a", 0, 0, 0], ["Pt", "3b", 0, 0, 0.5], ["Pt", "6c", 0, 0, 0.332], ["Pt", "18h", 0.1659, 0.8341, 0.2509]], "relaxed_in": "r²SCAN", "starting_structure": "a calculated one from the Open Quantum Materials Database"}, "values": {"plasma_frequency_eV": 3.33, "rms_fermi_velocity_1e5_m_per_s": 3.79, "resistivity_times_mean_free_path_1e-16_ohm_m2": 19.0, "lowest_plasma_frequency_eV": 2.27, "highest_plasma_frequency_eV": 3.74, "resistivity_times_mean_free_path_along_best_axis_1e-16_ohm_m2": 15.5, "resistivity_times_mean_free_path_along_worst_axis_1e-16_ohm_m2": 35.1}, "ground_state": {"method": "r²SCAN", "program": "dft", "energy_above_hull_meV_per_atom": 32, "magnetic_order": "none"}, "notes_on_the_results": {"notes": ["The plasma frequency is 3.74 eV in the ab plane and 2.27 along c, with a root mean square of 3.33. On their own k-mesh, these sums have 0.56 states per eV and atom at the Fermi level.", "The resistivity times λ is 15.5 × 10⁻¹⁶ Ω m² in the ab plane and 35.1 along c, with a harmonic mean of 19.0."]}, "run_times": {"this_property": ["r²SCAN single point with band energies (12 atoms, 196 k-points, bands at 48 k-points): 34 s on 4 vCPUs (Intel Xeon).", "r²SCAN single point with band energies, 4 runs (12 atoms, 196 k-points): from 11 s (bands at 98 k-points) to 31 s (bands at 320 k-points) on 16 vCPUs (AMD EPYC), summing to 91 s.", "BoltzTraP2, band interpolation and Boltzmann transport, 3 runs (12 atoms, 7 bands): from 4 s (48 irreducible k-points) to 6 s (290 irreducible k-points) on 4 vCPUs (AMD EPYC), summing to 14 s.", "Together these used 27 vCPU-minutes."]}}